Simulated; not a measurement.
{"series": "Capture at the levels of Ta_Hf–O_i in Hf₀.₅Zr₀.₅O₂ in hafnia's polar orthorhombic form, with Hf and Zr in alternate (001) planes", "what_changes": "the charge", "about": "These values are gathered from the members' own records, and the series may have further members that aren't given here. A pair of members is compared in the methods that have both. The methods disagree on it if two put it in opposite orders, each by more than any stated margin, and it's otherwise too close to tell if one is within that margin. Signs are counted likewise. A percentage is null where the mean size is within the margin. Agreement between methods doesn't show that they're right.", "quantities": [{"quantity": "the level above the valence band, in eV", "methods_and_checks": ["DFT, in supercells of 120 to 224 sites, with the screened hybrid HSE06, r²SCAN with 1/ε∞ of exact exchange (DD-r²SCAN), the middle-range hybrid HISS and plain r²SCAN. Each has its own band edges and its own curves, along the line between the two charges' minima. A small v is a vacancy. HSE06's levels passed their lab check, missing 55 measured ones, mostly in Si, Ge and GaN, by 0.13 eV on average (10% of the gap), while HISS's and r²SCAN's failed it. HSE06's differences within a host missed by 0.14 eV, nearly their own mean size, its only three in oxides were about 0.4 eV too shallow, and no gate oxide or silicon nitride was checked."], "members": [{"member": "(+2/+1)", "note": "+2 is never the stable charge. Its own record has further notes. It's outside the gap in r²SCAN.", "HSE06": 0.61, "DD-r²SCAN": 0.92, "HISS": 1.03, "r²SCAN": -0.03}, {"member": "(-1/-2)", "note": "Its own record has further notes.", "HSE06": 4.92, "DD-r²SCAN": 5.24, "HISS": 5.45, "r²SCAN": 4.19}, {"member": "(-2/-3)", "note": "Its own record has further notes.", "HSE06": 5.01, "DD-r²SCAN": 5.49, "HISS": 5.87, "r²SCAN": 4.17}], "agreement": {"margin": 0.03, "all methods": {"on_each_member's_sign": {"disagree": 0, "too_close_to_tell": 1}, "on_each_pair's_order": {"disagree": 0, "too_close_to_tell": 1}}, "DD-r²SCAN against HSE06": {"on_each_member's_sign": {"disagree": 0}, "on_each_pair's_order": {"disagree": 0}, "mean_difference": 0.37, "mean_absolute_difference_as_percent_of_the_mean_size": 10.5, "mean_absolute_difference_in_changes_between_members_as_percent_of_their_mean_size": 3.9}, "HISS against HSE06": {"on_each_member's_sign": {"disagree": 0}, "on_each_pair's_order": {"disagree": 0}, "mean_difference": 0.603, "mean_absolute_difference_as_percent_of_the_mean_size": 17.2, "mean_absolute_difference_in_changes_between_members_as_percent_of_their_mean_size": 10.0}, "r²SCAN against HSE06": {"on_each_member's_sign": {"disagree": 0, "too_close_to_tell": 1}, "on_each_pair's_order": {"disagree": 0, "too_close_to_tell": 1}, "mean_difference": -0.737, "mean_absolute_difference_as_percent_of_the_mean_size": 21.0, "mean_absolute_difference_in_changes_between_members_as_percent_of_their_mean_size": 4.5}}}, {"quantity": "the mean of the two charges' relaxation energies, in eV", "methods_and_checks": ["DFT, in supercells of 120 to 224 sites, with the screened hybrid HSE06, r²SCAN with 1/ε∞ of exact exchange (DD-r²SCAN), the middle-range hybrid HISS and plain r²SCAN. Each has its own band edges and its own curves, along the line between the two charges' minima. A small v is a vacancy. These missed their lab check: 20 in HSE06, mostly in GaN, were too large by 0.17 eV on average (53% of their mean), as an offset and not a factor, though changes within a host were good to 28%."], "members": [{"member": "(+2/+1)", "note": "+2 is never the stable charge. Its own record has further notes. HSE06's and r²SCAN's rest on an extended curve.", "HSE06": 1.2, "DD-r²SCAN": 1.22, "HISS": 1.4, "r²SCAN": 0.85}, {"member": "(-1/-2)", "note": "Its own record has further notes. r²SCAN's rests on an extended curve.", "HSE06": 0.93, "DD-r²SCAN": 0.98, "HISS": 1.03, "r²SCAN": 0.8}, {"member": "(-2/-3)", "note": "Its own record has further notes. r²SCAN's rests on an extended curve.", "HSE06": 1.32, "DD-r²SCAN": 1.38, "HISS": 1.49, "r²SCAN": 1.17}], "agreement": {"margin": 0.03, "all methods": {"on_each_member's_sign": {"disagree": 0}, "on_each_pair's_order": {"disagree": 0}}, "DD-r²SCAN against HSE06": {"on_each_member's_sign": {"disagree": 0}, "on_each_pair's_order": {"disagree": 0}, "mean_difference": 0.0433, "mean_absolute_difference_as_percent_of_the_mean_size": 3.8, "mean_absolute_difference_in_changes_between_members_as_percent_of_their_mean_size": 10.3}, "HISS against HSE06": {"on_each_member's_sign": {"disagree": 0}, "on_each_pair's_order": {"disagree": 0}, "mean_difference": 0.157, "mean_absolute_difference_as_percent_of_the_mean_size": 13.6, "mean_absolute_difference_in_changes_between_members_as_percent_of_their_mean_size": 25.6}, "r²SCAN against HSE06": {"on_each_member's_sign": {"disagree": 0}, "on_each_pair's_order": {"disagree": 0}, "mean_difference": -0.21, "mean_absolute_difference_as_percent_of_the_mean_size": 18.3, "mean_absolute_difference_in_changes_between_members_as_percent_of_their_mean_size": 56.4}}}, {"quantity": "the classical barrier to capturing an electron, in eV, where the level is in the gap and the curves give one under 2.5", "methods_and_checks": ["DFT, in supercells of 120 to 224 sites, with the screened hybrid HSE06, r²SCAN with 1/ε∞ of exact exchange (DD-r²SCAN), the middle-range hybrid HISS and plain r²SCAN. Each has its own band edges and its own curves, along the line between the two charges' minima. A small v is a vacancy. These missed their lab check: half of 16 in HSE06 were 0.12 to 2.3 eV where the measured activation energy is under 0.09, so a high one doesn't show that the real capture is slow."], "members": [{"member": "(+2/+1)", "note": "+2 is never the stable charge. Its own record has further notes. HSE06's is over 2.5."}, {"member": "(-1/-2)", "note": "Its own record has further notes. DD-r²SCAN's rests on an extended curve.", "HSE06": 0.02, "DD-r²SCAN": 0.0, "HISS": 0.0, "r²SCAN": 0.09}, {"member": "(-2/-3)", "note": "Its own record has further notes.", "DD-r²SCAN": 0.07}]}]}